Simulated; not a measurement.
{"formula": "PbSe0.743Po0.257", "space_group": "Fm-3m", "property": "random alloy", "of": {"alloy": "PbSe1-xPox", "x": 0.257}, "method": {"name": "r²SCAN+rVV10 on a special quasirandom cell of 70 atoms, at 0 K and without the entropy of mixing; the gap is HSE06's without spin–orbit coupling, self-consistent on one k-point, plus what a dense mesh adds in the end members, and with degenerate band edges averaged", "program": "The DFT code, and icet 4.0 for the arrangement", "known_error": "In our tests on 56 compounds of Tl, Pb or Bi, HSE06 without spin–orbit coupling missed the measured gap by 0.5 eV on average, and was usually too wide; in 15 alloys, mostly of tetrahedral semiconductors, its bowing was 0.2 eV off on average."}, "notes": ["The distances are means over each shared site's 6 nearest atoms.", "Nearly all the compounds of Po from which the hull is built are copies of like elements' compounds, so a missing competing phase is likelier than usual.", "Polonium has no stable isotope, so this crystal is radioactive."], "caution": "Some of these results are doubtful; see the notes after them.", "structure": {"cell": {"a": 6.27}, "sites": [["Pb", "4a", 0, 0, 0], [{"Se": 0.743, "Po": 0.257}, "4b", 0.5, 0.5, 0.5]], "relaxed_in": "r²SCAN+rVV10", "starting_structure": "one between the relaxed PbSe and PbPo, both begun in the structure of PbSe, which is a measured one from the Crystallography Open Database"}, "values": {"band_gap_eV": 0.7, "band_gap_with_spin_orbit_eV": null, "gap_type": "direct", "valence_top_at": "L", "conduction_bottom_at": "L", "bowing_at_this_x_eV": 0.02, "end_members_gaps_in_this_structure_eV": {"PbSe": 0.72, "PbPo": 0.65}, "mixing_energy_meV_per_atom": 23.5, "interaction_parameter_eV_per_shared_site": 0.246, "formation_energy_eV_per_atom": -0.56, "density_g_per_cm3": 8.61, "volume_Å3_per_atom": 30.82, "volume_above_vegards_law_percent": 0.4, "mean_nearest_neighbour_distances_Å": {"Pb–Se": 3.1, "Pb–Po": 3.25}}, "ground_state": {"method": "r²SCAN+rVV10", "program": "dft", "energy_above_hull_meV_per_atom": 23}, "notes_on_the_results": {"notes": ["Those differ slightly, which adds to the error of any difference between the runs, and can by itself fail a check.", "The gap with spin–orbit coupling has no value, since the coupling may have inverted r²SCAN+rVV10's bands, whose gap is 0.56 eV without it. Taken as it stands, the coupling's change of −0.46 eV would give 0.24 eV.", "By a learned potential, PbPo would distort in this structure and gain 2 meV per atom. Its energy and volume leave that out, while the alloy's cell was free to distort, so the mixing energy may be too low, and the departure from Vegard's law may be the distortion's.", "The structure is the supercell's average, in PbSe's symmetry, and the atoms lie up to 0.33 Å from its sites. A learned potential took the relaxation's first steps, and DFT finished it.", "The formation energy is relative to fcc Pb, simple cubic Po and trigonal Se."]}, "run_times": {"this_property": ["r²SCAN+rVV10 single point, 3 runs (2 atoms): from 3 s (6×6×6 k-mesh, spin-polarised) to 3 s (6×6×6 k-mesh) on 4 vCPUs (AMD EPYC 9R45), summing to 9 s.", "r²SCAN+rVV10 relaxation (2 atoms, 7×7×7 k-mesh, 4 steps): 10 s on 4 vCPUs (AMD EPYC 7R43).", "r²SCAN+rVV10 single point with band energies, 2 runs (2 atoms, 7×7×7 k-mesh): 3 s (bands at 73 k-points) and 3 s (bands at 3 k-points) on 4 vCPUs (Intel Xeon 6975P-C).", "r²SCAN+rVV10+SOC single point with band energies (2 atoms, 6×6×6 k-mesh, bands at 6 k-points): 4 s on 4 vCPUs (AMD EPYC 9R45).", "r²SCAN+rVV10+SOC single point with density of states (2 atoms, 13×13×13 k-mesh): 9 s on 4 vCPUs (AMD EPYC).", "The learned potential PET-MAD, first guess at the structure, which DFT may not use (2 atoms): 10 s on 4 vCPUs (AMD EPYC).", "r²SCAN+rVV10 single point, 2 runs (2 atoms): 8 s (5×5×5 k-mesh, spin-polarised) and 17 s (280 k-points) on 4 vCPUs (Intel Xeon).", "r²SCAN+rVV10 relaxation, 2 runs (2 atoms): 11 s (8×8×8 k-mesh, 6 steps) and 29 s (5×5×5 k-mesh, 10 steps) on 4 vCPUs.", "r²SCAN+rVV10 relaxation (70 atoms, 2×2×2 k-mesh, 7 steps): 39 min on 16 vCPUs (Intel Xeon).", "r²SCAN+rVV10 single point with band energies, 3 runs (2 atoms): from 3 s (7×7×7 k-mesh, bands at 72 k-points) to 9 s (35 k-points, bands at 4 k-points) on 4 vCPUs, summing to 15 s.", "r²SCAN+rVV10 single point with band energies (70 atoms, 1 k-point, bands at 4 k-points): 5.4 min on 16 vCPUs (Intel Xeon).", "The learned potential PET-MAD, relaxations of the shaken end members, with the choice of their supercell (70 atoms): 2.1 min on 4 vCPUs (AMD EPYC).", "HSE06 single point with band energies, 4 runs (2 atoms, bands at 4 k-points): from 5 s (6×6×6 k-mesh) to 17 s (35 k-points) on 16 vCPUs, summing to 46 s.", "icet and the learned potential PET-MAD, search for a special quasirandom structure, and its relaxation to start DFT from (70 atoms): 90 s on 4 vCPUs (AMD EPYC).", "r²SCAN+rVV10 single point (2 atoms, 280 k-points): 6 s on 4 vCPUs (AMD EPYC).", "r²SCAN+rVV10 single point with band energies (2 atoms, 35 k-points, bands at 4 k-points): 7 s on 4 vCPUs (Intel Xeon).", "r²SCAN+rVV10+SOC single point with band energies (2 atoms, 35 k-points, bands at 4 k-points): 11 s on 4 vCPUs (Intel Xeon).", "r²SCAN+rVV10+SOC single point with band energies (2 atoms, 35 k-points, bands at 4 k-points): 26 s on 4 vCPUs (Intel Xeon).", "r²SCAN+rVV10+SOC single point with band energies (70 atoms, 1 k-point, bands at 1 k-point): 26 min on 16 vCPUs (AMD EPYC).", "HSE06 single point with unfolded bands (70 atoms, 1 k-point, bands at 1 k-point): 27 min on 32 vCPUs (Intel Xeon).", "Together these used 34 vCPU-hours.", "Of these, the runs added for a random alloy's supercell (methods run: r²SCAN+rVV10, a learned potential, HSE06, r²SCAN+rVV10+SOC) used 34 vCPU-hours.", "A calculation may also rest on runs that weren't added for it.", "Its runs, timed or not, include those on its pure end members."]}}